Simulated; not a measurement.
{"formula": "Pt5Cu2Al", "space_group": "Pbam", "property": "orbital make-up of the electronic states", "method": {"name": "r²SCAN, with Löwdin's projections of the states", "program": "our DFT code", "known_error": "In our tests on 61 crystals, our DFT code and VASP agreed within 0.05 eV on a centre and 1 point on a share nine times in ten, but another choice of orbitals often changes a share by 10 to 60% of itself, and typically moves a centre by 0.1 eV, or by 0.3 for an early metal's d and 0.7 for a metal's p."}, "notes": ["Our DFT code projects the states on free atoms' orbitals, made orthogonal by Löwdin's method, and our own script averages over energy, so counts and shares are approximate.", "A shell's centre is the mean energy of the middle 80% of its filled states, over all its element's atoms, and its marks are the means around their 10% and 90% points. Its count includes its share of the bonds, so a formally empty shell has one too.", "Energies are from the Fermi level, and states are counted down to −12 eV, or −17 for Al 3p. A shell may have gaps between its marks, so its centre is a mean and needn't be a level. Weight in a distant band can pull a mark far out, and the centre too.", "Densities of states are of both spins, and are converged to about 5%, except beside narrow peaks and in dips. Those at the Fermi level are averaged over about 0.1 eV, so beside a steep edge they take in its tail.", "The rest of the states lies in shells that aren't named, such as most elements' outer s, or in no orbital, as between the atoms. Most metals' empty p shells aren't projected on, so their neighbours' counts and shares take in part of that weight.", "These states are calculated without spin–orbit coupling, which would split Pt 5d."], "values": {"filled_shells": {"Pt 5d": {"electrons_per_atom": 9.1, "centre_eV": -3.36, "lower_mark_eV": -5.9, "upper_mark_eV": -0.9}, "Cu 3d": {"electrons_per_atom": 9.7, "centre_eV": -2.5, "lower_mark_eV": -4.4, "upper_mark_eV": -1.0}, "Al 3p": {"electrons_per_atom": 2.2, "centre_eV": -4.81, "lower_mark_eV": -7.6, "upper_mark_eV": -1.3}}, "states_at_the_fermi_level_per_eV_per_atom": 0.55, "mean_states_per_eV_per_atom_in_ranges_from_the_fermi_level": {"−1.5 to 0 eV": 1.12, "−0.3 to 0 eV": 0.51, "0 to 0.3 eV": 0.52, "0 to 1.5 eV": 0.32}, "shares_at_the_fermi_level_percent": {"Pt 5d": 65, "Cu 3d": 14, "Al 3p": 6, "the rest": 15}, "states_at_the_fermi_level_per_eV_per_atom_of_its_element": {"Pt 5d": 0.57, "Cu 3d": 0.3, "Al 3p": 0.27}}, "structure": {"cell": {"a": 5.371, "b": 10.697, "c": 3.935}, "sites": [["Pt", "2a", 0, 0, 0], ["Pt", "4g", 0.0392, 0.2593, 0], ["Pt", "4h", 0.2121, 0.6111, 0.5], ["Cu", "4h", 0.2099, 0.8663, 0.5], ["Al", "2c", 0, 0.5, 0]], "relaxed_in": "r²SCAN", "starting_structure": "a calculated one from the Alexandria database"}, "ground_state": {"method": "r²SCAN", "program": "our DFT code", "energy_above_hull_meV_per_atom": 22, "magnetic_order": "none"}, "notes_on_the_results": {"notes": ["Within 1.5 eV of the Fermi level the density of states, per eV and atom and averaged over about 0.1 eV, is highest (1.89) at −0.75 eV. Within 1.5 eV of the Fermi level it is lowest (0.20) at +1.15 eV."]}, "run_times": {"this_property": ["Our DFT code, r²SCAN single point with density of states (16 atoms, 252 k-points, 1,224-point k-mesh for the density of states): 41 s on 16 vCPUs (AMD EPYC)."]}}